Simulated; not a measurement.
{"formula": "Na3Tm2BiS6", "space_group": "C2/m", "property": "relaxed structure and formation energy", "method": {"name": "r²SCAN", "program": "Our DFT code, and our DFT code for spin–orbit coupling", "known_error": "On compounds of trivalent lanthanides with 4f in the core in our tests, it missed measured volumes by 1.5% and five formation enthalpies by 0.1 eV per atom on average. Its competing phases and elements may have used any of our builds. Put on one zero, their energies agreed within 0.13 meV per atom in nine of ten, but about one magnetic run in fifty ended in another state."}, "notes": ["A learned potential took the relaxation's first steps, and DFT finished it. No distortion of lower symmetry was looked for, except any that an order of spins or orbitals brings, so the crystal may be unstable against one.", "The values with spin–orbit coupling rest on a further run, with no atom moved. All the others leave it out. In our tests on four compounds of Pb, formation energies lay 0.12 eV per atom below measured enthalpies on average without the coupling, and 0.03 below with it.", "The hull is built from a list of measured and predicted phases of these elements, in the same method. Most of those were relaxed by a learned potential and then loosely by DFT, which in a few left the potential's cell as it was.", "A label such as Na1 counts that element's sites, in the structure's order.", "Our list of phases has no other structure of this formula, so none was compared.", "Tm is calculated as trivalent, with its 4f electrons held in the core, so their moment and levels are left out. Its PAW file is pslibrary's, regenerated with an added f projector that was set by agreement with VASP.", "Without spin–orbit coupling, the gap in r²SCAN of a compound of Pb, Bi or Po can be far wider than the real one, as it is in PbTe and Bi₂Te₃.", "With spin–orbit coupling a gap in r²SCAN is usually too narrow, so it needn't be nearer the real one than the gap without."], "values": {"formation_energy_eV_per_atom": -1.725, "energy_above_hull_meV_per_atom": 1, "band_gap_eV": 3.18, "gap_is_direct": false, "least_direct_gap_eV": 3.53, "density_g_per_cm3": 4.95, "volume_Å3_per_atom": 22.57, "magnetic_order_without_4f_moments": "none", "formation_energy_with_spin_orbit_eV_per_atom": -1.693, "band_gap_with_spin_orbit_eV": 2.67, "least_direct_gap_with_spin_orbit_eV": 2.72, "dimensions_of_bonding": 3, "is_polar": false, "nearest_neighbours_Å": {"Tm–S": 2.71, "Bi–S": 2.81, "Na–S": 2.85}, "neighbours": {"Na1": "6 S (2 at 2.85 and 4 at 2.94 Å) [NaS₆ octahedron, angles 85 to 95°]", "Na2": "6 S (2 at 2.88, 2 at 2.91 and 2 at 2.95 Å) [NaS₆ octahedron, angles 84 to 96°]", "Tm": "6 S (4 at 2.71 and 2 at 2.72 Å) [TmS₆ octahedron]", "Bi": "6 S at 2.81 Å [BiS₆ octahedron, angles 86 to 94°]", "S1": "2 Tm at 2.72 Å, 1 Bi at 2.81 Å and 3 Na (1 at 2.85 and 2 at 2.91 Å)", "S2": "2 Tm at 2.71 Å, 1 Bi at 2.81 Å and 3 Na (1 at 2.88, 1 at 2.94 and 1 at 2.95 Å)"}, "shortest_distances_of_other_pairs_Å": {"Na–Na": 3.88, "Tm–Tm": 3.96, "Tm–Bi": 3.96}, "lowest_mixture_of_other_formulas": [{"formula": "NaTmS2", "space_group": "R-3m", "share_of_atoms": 0.667, "formation_energy_eV_per_atom": -2.15, "structure_is_from": "the Materials Project"}, {"formula": "NaBiS2", "space_group": "R-3m", "share_of_atoms": 0.333, "formation_energy_eV_per_atom": -0.878, "structure_is_from": "the Materials Project"}], "energy_above_that_mixture_meV_per_atom": 1}, "structure": {"cell": {"a": 6.868, "b": 11.896, "c": 7.016, "beta": 109.08}, "sites": [["Na", "2a", 0, 0, 0], ["Na", "4g", 0, 0.3368, 0], ["Tm", "4h", 0, 0.1671, 0.5], ["Bi", "2d", 0, 0.5, 0.5], ["S", "4i", 0.2318, 0, 0.7288], ["S", "8j", 0.2487, 0.3278, 0.7287]], "relaxed_in": "r²SCAN", "before_relaxation": {"source": "a calculated one from the Alexandria database", "space_group": "C2/m", "cell": {"a": 6.904, "b": 11.96, "c": 7.085, "beta": 109.01}, "sites": [["Na", "2a", 0, 0, 0], ["Na", "4g", 0, 0.337, 0], ["Tm", "4h", 0, 0.1671, 0.5], ["Bi", "2d", 0, 0.5, 0.5], ["S", "4i", 0.2312, 0, 0.7274], ["S", "8j", 0.2483, 0.3277, 0.7273]]}}, "notes_on_the_results": {"notes": ["Through its 6 S, each Na shares edges with 6 Na, 4 Tm and 2 Bi, and corners with 4 Tm and 2 Bi. Through its 6 S, Tm shares edges with 6 Na, 3 Tm and 3 Bi, and corners with 6 Na. Through its 6 S, Bi shares edges with 6 Na and 6 Tm, and corners with 6 Na.", "The formation energy is relative to bcc Na, hcp Tm (with weak ferromagnetic 5d moments in r²SCAN; another order or stacking of that metal may lie slightly lower), rhombohedral Bi and orthorhombic S₈.", "Formation energies here have false steps from one lanthanide to the next. The energy above the hull mostly cancels these steps. These calculations overstate the lanthanides' contraction. In our r²SCAN tests against measured cells, insulators' volumes were typically 2% too large with Pr or Nd and 1 to 2% too small with Dy to Tm, against 0.5% too large with Y, La or Lu. Tm's empty 4f level may really lie below the conduction band, and narrow the gap.", "No moments survive from a start with parallel spins.", "The band gap is indirect, from a point near k = (0.22, 0.17, 0.19) to the zone-boundary point k = (0, 1, 0). The least direct gap lies at a point near k = (0, 0.7, 0). Here k is in the reciprocal axes of the conventional cell.", "The earlier builds can't add it with PAW files that hold 4f electrons in the core. The two runs' gaps are 2.65 eV with the coupling and 3.16 eV without it, and the gap that is given adds that change to the ground state's own."]}, "run_times": {"relaxation_and_ground_state": ["The learned potential PET-OMat, first guess at the structure, which DFT may not use (12 atoms): 10 s on 4 vCPUs (AMD EPYC).", "Our DFT code, r²SCAN single point, 2 runs (12 atoms): 28 s (160 k-points) and 29 s (36 k-points, spin-polarised) on 4 vCPUs (Intel Xeon).", "Our DFT code, r²SCAN relaxation (12 atoms, 36 k-points, 6 steps): 17 s on 4 vCPUs (Intel Xeon).", "Our DFT code, r²SCAN single point with band energies (12 atoms, 36 k-points, bands at 65 k-points): 20 s on 16 vCPUs (Intel Xeon).", "Our DFT code, r²SCAN single point with band energies, 3 runs (12 atoms, 36 k-points): from 25 s (bands at 8 k-points) to 44 s (bands at 38 k-points) on 4 vCPUs (Intel Xeon), summing to 95 s.", "Our DFT code, r²SCAN single point with band energies (12 atoms, 3×3×3 k-mesh, bands at 13 k-points): 18 s on 4 vCPUs (Intel Xeon).", "Our DFT code, r²SCAN+SOC single point with band energies (12 atoms, 3×3×3 k-mesh, bands at 13 k-points, with a search for the band edges over many further k-points): 50 s on 4 vCPUs (Intel Xeon).", "Together these used 22 vCPU-minutes."]}}